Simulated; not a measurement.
{"formula": "CuIn3P2Te2", "space_group": "P-4m2", "property": "point defect", "of": {"defect": "Mg on Cu's site"}, "method": {"name": "HSE06 supercell at one k-point, with the atoms held where r²SCAN+rVV10 left them after a search in PBEsol, and corrected for its size", "program": "VASP 6.6.1, with our DFT code for the band gap and the permittivities, and pydefect 0.10.1 for the correction", "known_error": "Twenty donors' levels were 0.13 eV from measured ones on average, but the eight deeper than 0.1 eV were 0.3 off and the worst 1.2."}, "notes": ["Charges from +1 to −1 were calculated, in a supercell of 48 atoms whose images lie 9.5 Å apart. There, at one mean-value k-point, away from Γ, VASP relaxed nine defect structures with PBEsol, and then, with r²SCAN+rVV10, the best at each charge that the defect held. A relaxation stops, often at its first step in the second functional, once it is predicted to gain under 4 meV more in the first or 8 meV in the second, and that gain is counted. One that runs out of steps may have up to 50 meV left. The size correction (after Kumagai and Oba) uses a static permittivity of 12.0 to 12.2 by axis, from our DFT code's perturbation theory with r²SCAN. That functional gives this crystal a direct gap of only 0.32 eV, so the permittivity is a rough one, from a coarse k-mesh that avoids the points of high symmetry.", "Only the nearest neighbours are listed, so longer bonds may be left out.", "A shallow level's depth isn't the hybrid's own, since the model takes its mass and permittivity from the study in r²SCAN.", "The remaining notes are on the crystal's structure and ground state.", "The ground state's two gaps alone don't show whether spin–orbit coupling has inverted the bands.", "r²SCAN+rVV10 puts Cu's and Ag's filled d levels too high, so such a compound's gap is typically 0.6 to 1.1 eV too narrow, and can close.", "With spin–orbit coupling a gap in r²SCAN+rVV10 is usually too narrow, unless the bands are inverted, so it needn't be nearer the real one than the gap without."], "caution": "Some of these results are doubtful; see the notes after them.", "structure": {"cell": {"a": 4.262, "c": 12.137}, "sites": [["Cu", "1a", 0, 0, 0], ["In", "1d", 0, 0, 0.5], ["In", "2f", 0.5, 0.5, 0.2639], ["P", "2g", 0, 0.5, 0.3817], ["Te", "2g", 0, 0.5, 0.8845]], "relaxed_in": "r²SCAN+rVV10", "starting_structure": "a calculated one, made by putting other elements into a structure from the Materials Project or the Crystallography Open Database and relaxing it with the learned potential PET-OMat"}, "values": {"host_band_gap_eV": 0.8, "stable_charges": [1, 0], "transition_levels": [{"charges": "+1/0", "above_valence_band_eV": 0.8, "below_conduction_band_eV": 0.0, "kind": "shallow donor"}]}, "ground_state": {"method": "r²SCAN+rVV10", "program": "our DFT code", "energy_above_hull_meV_per_atom": 12, "magnetic_order": "none"}, "notes_on_the_results": {"notes": ["VASP then ran HSE06 on two of the defect's structures and on the perfect cell, with the atoms held. Those are the states that were stable in r²SCAN or might become so, and the hybrid hasn't tested any other charge. The valence-band top is the perfect cell's highest level, moved by r²SCAN's step from its k-point to the true top, and the gap of 0.8 eV is HSE06's by our DFT code. These values leave out spin–orbit coupling, which narrows the ground state's gap by 0.12 eV.", "As the Fermi level rises through the gap, the defect's charge goes from +1 to 0. (+1/0) is shallow: no deeper state of its electron was found, and a hydrogen-like model with a calculated band mass of 0.084 free-electron masses binds it by under 0.01 eV. No negative state was found to be stable in the gap.", "Counting from the valence-band top, the study from r²SCAN+rVV10's energies, in the same gap, has (+1/0) shallow, under 0.01 eV from the conduction-band bottom by a hydrogen-like model.", "At a charge of +1, it has 4 Te at 2.73 Å, where Cu had 4 Te at 2.55 Å.", "In HSE06 some of the charge is in a band at a charge of 0, so that state is left out.", "At a charge of −1 the extra electrons spread widely from each of the search's usual starting structures that settled in PBEsol, whose conduction band lies too low. So three distorted starting structures were relaxed again at a k-point where that band lies 0.49 eV higher. None gave a settled structure with those electrons localised in the gap. A DX centre isn't ruled out.", "These further numbers aren't settled. A state at a charge of 0 isn't counted, since some of the charge is in a band. If it is counted, then by HSE06's own states, at +1 and 0, (+1/0) lies 0.61 eV inside the conduction band. The energy of so spread an electron depends on the cell. At its one k-point, the perfect crystal's lowest empty level lies 0.84 eV above the conduction-band bottom, and the electron gains up to 0.10 eV by exchange with itself."]}, "run_times": {"this_property": ["Our DFT code, r²SCAN single point, 2 runs (8 atoms): 10 s (50 k-points) and 14 s (243 k-points) on 4 vCPUs (AMD EPYC).", "Our DFT code, r²SCAN single point with band energies, 4 runs (8 atoms): from 10 s (147 k-points, bands at 4 k-points) to 25 s (100 k-points, bands at 78 k-points) on 4 vCPUs (AMD EPYC), summing to 58 s.", "Our DFT code, HSE06 single point with band energies (8 atoms, 147 k-points, bands at 3 k-points): 2.2 min on 16 vCPUs (AMD EPYC).", "Our DFT code, HSE06 single point (8 atoms, 147 k-points): 69 s on 16 vCPUs (AMD EPYC).", "Our DFT code, r²SCAN DFPT permittivity and Born charges with their ground state (8 atoms, 36 k-points): 4.1 min on 4 vCPUs (AMD EPYC).", "Our DFT code, r²SCAN DFPT Γ-point phonons with their ground state (8 atoms, 36 k-points): 12 min on 4 vCPUs (AMD EPYC).", "pydefect, finite-size charge corrections, 9 runs: 3 s each on 4 vCPUs (AMD EPYC), summing to 27 s.", "Its runs, timed or not, include those on the perfect crystal, and the semilocal search for the defect's structures."]}}